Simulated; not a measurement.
{"formula": "Sn4Bi", "space_group": "P2_1/c", "property": "orbital make-up of the electronic states", "method": {"name": "r²SCAN+rVV10, with Löwdin's projections of the states", "program": "our DFT code", "known_error": "In our tests on 61 crystals, our DFT code and VASP agreed within 0.05 eV on a centre and 1 point on a share nine times in ten, but another choice of orbitals often changes a share by 10 to 60% of itself, and typically moves a centre by 0.1 eV, or by 0.3 for an early metal's d and 0.7 for a metal's p."}, "notes": ["Our DFT code projects the states on free atoms' orbitals, made orthogonal by Löwdin's method, and our own script averages over energy, so counts and shares are approximate.", "A shell's centre is the mean energy of the middle 80% of its filled states, over all its element's atoms, and its marks are the means around their 10% and 90% points. Its count includes its share of the bonds, so a formally empty shell has one too.", "Energies are from the Fermi level, and states are counted down to −17 eV. A shell may have gaps between its marks, so its centre is a mean and needn't be a level. Weight in a distant band can pull a mark far out, and the centre too.", "Densities of states are of both spins, and are converged to about 5%, except beside narrow peaks and in dips. Those at the Fermi level are averaged over about 0.1 eV, so beside a steep edge they take in its tail.", "The rest of the states lies in shells that aren't named, such as most elements' outer s, or in no orbital, as between the atoms.", "These states are calculated without spin–orbit coupling, which would split Bi 6p and Sn 5p."], "structure": {"cell": {"a": 6.696, "b": 6.991, "c": 6.953, "beta": 118.34}, "sites": [["Sn", "4e", 0.2188, 0.0891, 0.682], ["Sn", "4e", 0.3832, 0.7049, 0.9352], ["Bi", "2a", 0, 0, 0]], "relaxed_in": "r²SCAN+rVV10", "starting_structure": "a calculated one from the Alexandria database"}, "values": {"filled_shells": {"Sn 5s": {"electrons_per_atom": 1.6, "centre_eV": -6.79, "lower_mark_eV": -9.8, "upper_mark_eV": -2.0}, "Sn 5p": {"electrons_per_atom": 2.4, "centre_eV": -3.26, "lower_mark_eV": -8.8, "upper_mark_eV": -0.6}, "Bi 6s": {"electrons_per_atom": 1.8, "centre_eV": -10.86, "lower_mark_eV": -12.1, "upper_mark_eV": -5.1}, "Bi 6p": {"electrons_per_atom": 3.1, "centre_eV": -2.85, "lower_mark_eV": -7.4, "upper_mark_eV": -0.6}}, "states_at_the_fermi_level_per_eV_per_atom": 0.48, "mean_states_per_eV_per_atom_in_ranges_from_the_fermi_level": {"−1.5 to 0 eV": 0.52, "−0.3 to 0 eV": 0.49, "0 to 0.3 eV": 0.5, "0 to 1.5 eV": 0.53}, "shares_at_the_fermi_level_percent": {"Sn 5p": 63, "Bi 6p": 19, "Sn 5s": 14, "Bi 6s": 1, "the rest": 3}, "states_at_the_fermi_level_per_eV_per_atom_of_its_element": {"Sn 5s": 0.082, "Sn 5p": 0.38, "Bi 6s": 0.036, "Bi 6p": 0.46}}, "ground_state": {"method": "r²SCAN+rVV10", "program": "our DFT code", "energy_above_hull_meV_per_atom": 129, "magnetic_order": "none"}, "notes_on_the_results": {"notes": ["Within 1.5 eV of the Fermi level the density of states, per eV and atom and averaged over about 0.1 eV, is highest (0.57) at +0.65 eV. Within 1.5 eV of the Fermi level it is lowest (0.47) at +0.05 eV."]}, "run_times": {"this_property": ["Our DFT code, r²SCAN+rVV10 single point with density of states (10 atoms, 180 k-points, 1,210-point k-mesh for the density of states): 1.7 min on 16 vCPUs (Intel Xeon)."]}}